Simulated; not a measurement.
{"formula": "Ti(H2PO4)(PO4)", "space_group": "P2_1/c", "property": "band gap", "method": {"name": "HSE06, without phonons or spin–orbit coupling, but for the values that name the coupling", "program": "dft"}, "notes": ["HSE06's band edges were sought on its k-mesh, at points where the ground state's bands lie at or near their edges, and where its own levels pointed to a narrower gap. So a place that symmetry doesn't fix is usually taken from those bands, and is only rough.", "Coordinates of k are in the reciprocal axes of the conventional cell."], "structure": {"cell": {"a": 5.148, "b": 6.302, "c": 18.375, "beta": 89.25}, "sites": [["Ti", "4e", 0.2386, 0.2245, 0.1679], ["H", "4e", 0.1649, 0.6928, 0.0571], ["H", "4e", 0.379, 0.1458, 0.4417], ["P", "4e", 0.2362, 0.6782, 0.9394], ["P", "4e", 0.2761, 0.7728, 0.7147], ["O", "4e", 0.0292, 0.2637, 0.5772], ["O", "4e", 0.0713, 0.7718, 0.7758], ["O", "4e", 0.2196, 0.0698, 0.4289], ["O", "4e", 0.2416, 0.5784, 0.6658], ["O", "4e", 0.2457, 0.5337, 0.1655], ["O", "4e", 0.304, 0.7216, 0.0218], ["O", "4e", 0.4527, 0.2714, 0.7519], ["O", "4e", 0.4582, 0.7256, 0.3973]], "relaxed_in": "r²SCAN+rVV10", "starting_structure": "a calculated one from the Materials Project"}, "values": {"band_gap_eV": 4.62, "gap_type": "indirect", "valence_top_at": "zone-boundary point k = (0.5, 0, 0)", "conduction_bottom_at": "near k = (0, 0.22, 0)", "least_direct_gap_eV": 4.66, "least_direct_gap_at": "Γ", "band_gap_with_spin_orbit_eV": 4.62}, "ground_state": {"method": "r²SCAN+rVV10", "program": "dft", "energy_above_hull_meV_per_atom": 9, "band_gap_eV": 3.31, "magnetic_order": "none"}, "notes_on_the_results": {"notes": ["Spin–orbit coupling doesn't change the gap in r²SCAN on this structure, and so is taken not to change HSE06's."], "on_the_method": {"known_error": "In our tests on 35 oxides of early transition metals to which it gave over 4 eV, HSE06's gap was always wider than the measured one, mostly an edge of absorption, by 1.0 eV on average."}}, "run_times": {"this_property": ["HSE06 single point with band energies (52 atoms, 12 k-points, bands at 7 k-points): 46 s on 16 vCPUs (AMD EPYC).", "r²SCAN single point, 2 runs (52 atoms): 8 s (16 k-points) and 19 s (70 k-points) on 16 vCPUs (AMD EPYC).", "r²SCAN single point with band energies, 2 runs (52 atoms, 16 k-points): 17 s (bands at 29 k-points) and 26 s (bands at 58 k-points) on 16 vCPUs (AMD EPYC).", "r²SCAN+SOC single point with band energies (52 atoms, 16 k-points, with a search for the band edges over many further k-points): 29 s on 16 vCPUs (AMD EPYC).", "Together these used 39 vCPU-minutes.", "Of these, the runs added for a study of the band edges with spin–orbit coupling (methods run: r²SCAN, r²SCAN+SOC) used 26 vCPU-minutes.", "A calculation may also rest on runs that weren't added for it."]}}